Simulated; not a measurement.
{"material": "amorphous Al₅₁La₃₃Ta₁₆ oxide", "family": "amorphous high-κ oxides", "design": {"base": "Al", "second": "Ta", "second_percent": 16, "third": "La", "third_percent": 33, "fourth": null, "fourth_percent": 0, "nitrogen": 0}, "nominal_atomic_percent": {"Al": 19.17, "La": 12.41, "O": 62.41, "Ta": 6.02}, "method": "One cell of this glass, which learned potentials quenched from the melt and DFT then relaxed. One cell's values scatter about the glass's. Springs kept the hot anions from pairing. So fast a quench leaves more disorder than a real glass has, and the composition may really crystallise or unmix. VASP then calculated the cells in r²SCAN+rVV10 at one k-point, without spin. A cell counts as relaxed if no force is over 0.15 eV/Å. A learned potential proposes how the ions follow a strain or a field, and directions in which it slides are pinned. That can leave one cell's modulus a fifth too high. The moduli are Voigt's averages, an upper bound. Neighbours are counted within 1.32 times the cation's usual distance to its three nearest anions, and their means are over the cations. The mean bond length averages each kind of bond's median. The formation energy is from the elements' crystals and molecules, whose runs had their own cutoff and k-meshes, with no correction. The electrons' responses are plain r²SCAN's. The spectrum is of independent electrons on a finer mesh, with the empty bands raised by HSE06's shift. Tauc's line is fitted where α is 30,000 to 200,000 per cm, and no gap is given where it ends well below the cells' lowest transitions. The index is at 633 nm, from ε∞ in a finite field, with that spectrum's dispersion.", "check_against_measurements": {"summary": "Against measurements on dense films and bulk glasses of oxides and oxynitrides, this method's mean error, and its root-mean-square error in a change, were: density 1% low and 5% (45 cases); Young's modulus 18% low and 21% (29 cases); index 1% high and 3% (34 cases); dielectric constant κ 3% low and 37% (76 cases); Tauc gap 13% low and 23% (31 cases, and 1 with no value). Over amorphous materials of all sorts, they were 1% high and 2% for 50 bond lengths, and 1% high and 13% for 53 coordination numbers. No formation energy or thermal conductivity was compared.", "properties": {"density": {"bar": "met", "least_change_taken_as_resolved": "12%"}, "Young's modulus": {"bar": "missed, with an error in a change of 21% (23% among films), against a bar of 11% and 64% for predicting no change", "least_change_taken_as_resolved": "26%"}, "refractive index": {"bar": "missed, with an error in a change of 4.1% among films, against a bar of 3.5% and 19% for predicting no change", "least_change_taken_as_resolved": "7%"}, "dielectric constant κ": {"bar": "missed, with an error in a change of 37% (45% among films), against a bar of 15% and 90% for predicting no change", "least_change_taken_as_resolved": "57%"}, "Tauc gap": {"bar": "missed, with an error in a change of 23%, against a bar of 9% and 39% for predicting no change", "least_change_taken_as_resolved": "26%"}, "mean bond length": {"bar": "missed, with an error in a change of 2.7% among films, against a bar of 2% and 22% for predicting no change", "least_change_taken_as_resolved": "4%"}, "mean coordination number": {"bar": "missed, with an error in a change of 13% (15% among films), against a bar of 10% and 69% for predicting no change", "least_change_taken_as_resolved": "17%"}}}, "known_limit": "In the comparison with measurements, five of nine films with much La or Zr had a calculated κ of 1.6 to 1.8 times the measured one, though two of LaLuO₃ had a third too little. So a rise in κ that comes from adding either may not be real.", "atoms_in_the_cell": {"Al": 20, "La": 12, "O": 63, "Ta": 6}, "density_g_per_cm3": 5.441, "youngs_modulus_gpa": 95.994, "mean_coordination": 5.684, "mean_bond_length_angstrom": 2.141, "formation_energy_ev_per_atom": -3.404, "static_dielectric_constant": 15.104, "refractive_index": 1.905, "tauc_gap_ev": 5.461, "bulk_modulus_gpa": 88.982, "shear_modulus_gpa": 36.356, "electronic_dielectric_constant": 3.538, "hse06_gap_between_levels_at_gamma_ev": 5.481, "failures": [], "structure_from_the_learned_potential": {"cubic_cell_side_angstrom": 10.967, "positions_angstrom": {"Al": [[8.156, 9.046, 3.679], [9.071, 6.183, 4.823], [5.936, 9.98, 5.259], [1.328, 2.54, 2.061], [10.118, 0.358, 2.609], [0.951, 7.238, 10.931], [8.446, 9.929, 7.661], [6.596, 10.87, 10.328], [0.115, 0.269, 8.018], [4.076, 8.524, 7.427], [3.843, 0.599, 8.575], [1.506, 9.841, 10.929], [4.425, 1.563, 5.835], [7.151, 4.191, 6.575], [2.03, 10.45, 6.359], [4.291, 4.006, 1.344], [10.514, 1.187, 10.593], [3.925, 0.91, 0.262], [9.634, 3.044, 7.73], [5.591, 9.686, 1.98]], "La": [[9.036, 8.993, 10.926], [1.745, 3.513, 9.632], [7.048, 7.296, 7.033], [4.285, 7.189, 10.501], [9.491, 3.694, 2.082], [8.234, 1.31, 5.343], [0.048, 8.113, 3.231], [1.283, 2.771, 5.319], [6.021, 3.643, 9.524], [4.128, 7.495, 3.843], [0.276, 7.406, 7.292], [7.096, 6.306, 1.817]], "O": [[3.837, 3.131, 5.309], [3.842, 4.725, 8.986], [9.521, 0.212, 7.166], [3.031, 0.57, 5.211], [0.738, 9.611, 7.302], [5.227, 3.19, 2.74], [7.24, 3.795, 1.184], [6.828, 9.708, 0.659], [10.762, 6.851, 9.652], [2.961, 7.084, 7.396], [7.912, 1.736, 2.82], [5.191, 7.907, 1.66], [10.078, 2.732, 6.045], [8.303, 7.782, 4.865], [1.921, 9.424, 4.813], [6.619, 3.41, 5.067], [5.767, 0.726, 5.136], [1.961, 4.309, 7.155], [2.482, 1.661, 3.023], [7.782, 10.3, 9.215], [9.19, 10.465, 3.86], [2.83, 1.461, 9.751], [8.271, 6.81, 10.834], [3.746, 5.148, 2.706], [5.558, 4.898, 6.993], [2.236, 8.409, 10.179], [9.456, 4.173, 10.746], [5.995, 5.926, 3.971], [0.357, 8.722, 0.796], [8.246, 5.453, 6.156], [7.841, 2.907, 7.566], [2.087, 7.12, 2.862], [0.458, 2.375, 0.522], [8.751, 8.275, 2.233], [3.998, 9.759, 3.009], [2.24, 5.964, 0.116], [2.515, 3.652, 1.086], [3.744, 5.603, 5.242], [7.301, 9.897, 6.34], [5.244, 0.508, 1.593], [2.609, 10.829, 0.948], [3.375, 10.128, 7.594], [7.098, 1.548, 10.794], [9.015, 8.254, 7.898], [10.221, 4.657, 8.213], [0.363, 10.734, 9.824], [9.644, 0.343, 0.906], [5.208, 5.217, 0.38], [4.882, 0.004, 9.907], [4.933, 8.654, 5.87], [0.972, 4.088, 3.044], [5.279, 7.943, 8.526], [10.775, 1.906, 3.113], [4.731, 2.577, 0.32], [10.448, 1.946, 8.945], [7.528, 5.376, 8.766], [0.147, 6.15, 1.445], [1.377, 1.069, 7.046], [8.819, 5.432, 3.28], [4.641, 1.733, 7.557], [6.457, 9.483, 3.606], [0.702, 10.407, 2.768], [10.746, 6.648, 5.154]], "Ta": [[1.847, 5.444, 1.995], [5.069, 4.309, 4.327], [9.207, 5.574, 9.648], [3.56, 5.261, 7.15], [6.544, 2.077, 1.608], [2.481, 10.756, 3.379]]}}, "structure_relaxed_by_dft": {"cubic_cell_side_angstrom": 10.949, "positions_angstrom": {"Al": [[8.162, 9.039, 3.643], [9.145, 6.129, 4.779], [5.897, 9.972, 5.213], [1.308, 2.544, 2.067], [10.079, 0.38, 2.599], [0.906, 7.199, 10.895], [8.395, 9.893, 7.654], [6.608, 10.862, 10.362], [0.123, 0.256, 7.987], [4.053, 8.509, 7.415], [3.875, 0.577, 8.583], [1.506, 9.805, 10.921], [4.431, 1.538, 5.813], [7.215, 4.257, 6.747], [2.029, 10.417, 6.335], [4.304, 3.994, 1.474], [10.541, 1.196, 10.562], [3.925, 0.911, 0.299], [9.68, 3.061, 7.756], [5.574, 9.629, 1.988]], "La": [[9.009, 8.944, 10.863], [1.855, 3.526, 9.623], [6.99, 7.308, 6.822], [4.294, 7.121, 10.454], [9.47, 3.702, 1.959], [8.232, 1.348, 5.397], [0.028, 8.102, 3.193], [1.293, 2.799, 5.299], [6.252, 3.6, 9.809], [4.015, 7.463, 3.813], [0.249, 7.374, 7.257], [7.058, 6.314, 1.865]], "O": [[3.837, 3.119, 5.344], [4.027, 4.736, 8.94], [9.492, 0.186, 7.181], [3.054, 0.532, 5.192], [0.731, 9.573, 7.28], [5.252, 3.225, 2.888], [7.175, 3.751, 1.261], [6.824, 9.685, 0.69], [10.626, 6.913, 9.649], [2.908, 7.099, 7.417], [7.949, 1.725, 2.89], [5.16, 7.875, 1.633], [10.094, 2.747, 6.063], [8.433, 7.764, 4.793], [1.919, 9.383, 4.787], [6.709, 3.411, 5.193], [5.767, 0.735, 5.052], [1.986, 4.295, 7.221], [2.453, 1.67, 3.049], [7.771, 10.316, 9.214], [9.176, 10.451, 3.844], [2.875, 1.468, 9.756], [8.065, 6.784, 10.722], [3.687, 5.198, 2.705], [5.53, 4.975, 6.696], [2.237, 8.354, 10.206], [9.058, 4.15, 10.546], [5.969, 6.0, 4.029], [0.322, 8.708, 0.774], [8.303, 5.456, 6.112], [7.895, 2.897, 7.653], [2.064, 7.19, 2.617], [0.427, 2.464, 0.503], [8.728, 8.257, 2.179], [3.992, 9.722, 2.999], [2.164, 5.854, 10.931], [2.541, 3.617, 1.117], [3.643, 5.604, 5.243], [7.257, 9.86, 6.314], [5.226, 0.478, 1.66], [2.593, 10.819, 0.968], [3.349, 10.102, 7.616], [7.089, 1.533, 10.912], [8.929, 8.203, 7.874], [10.231, 4.706, 8.201], [0.404, 10.719, 9.796], [9.657, 0.355, 0.882], [5.211, 5.188, 0.463], [4.896, 0.008, 9.941], [4.871, 8.66, 5.834], [0.943, 4.111, 3.006], [5.276, 7.878, 8.464], [10.746, 1.935, 3.069], [4.732, 2.56, 0.45], [10.497, 1.955, 8.924], [7.432, 5.362, 8.506], [0.095, 6.094, 1.35], [1.354, 1.052, 6.974], [8.84, 5.399, 3.237], [4.679, 1.655, 7.526], [6.45, 9.411, 3.598], [0.683, 10.405, 2.766], [10.827, 6.578, 5.102]], "Ta": [[1.836, 5.416, 1.915], [5.151, 4.349, 4.537], [9.07, 5.634, 9.51], [3.56, 5.295, 7.166], [6.494, 2.025, 1.78], [2.474, 10.733, 3.361]]}}, "run_times": ["melt and quench on the learned potential PET-MAD-S 1.6 (with VASP's single points, to correct its pressure), 6 runs (96 to 101 atoms): 6,008 to 7,592 s each on 4 vCPUs (AMD EPYC).", "r²SCAN+rVV10 relaxation in VASP, 6 runs (96 to 101 atoms): 301 to 1,436 s each on 16 vCPUs (AMD EPYC, Intel Xeon).", "r²SCAN response to a field in VASP, 4 runs (101 atoms): 1,700 to 2,958 s each on 16 vCPUs (AMD EPYC, Intel Xeon).", "r²SCAN+rVV10 force constants in VASP, 4 runs (101 atoms): 595 to 2,425 s each on 16 vCPUs (AMD EPYC, Intel Xeon).", "r²SCAN+rVV10 elastic constants in VASP, 6 runs (96 to 101 atoms): 1,188 to 3,339 s each on 16 vCPUs (AMD EPYC, Intel Xeon).", "HSE06 levels in VASP, 4 runs (101 atoms): 260 to 419 s each on 16 vCPUs (AMD EPYC, Intel Xeon).", "r²SCAN optical spectrum in VASP, 4 runs (101 atoms): 662 to 1,164 s each on 16 vCPUs (AMD EPYC, Intel Xeon)."]}